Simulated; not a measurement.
{"title": "On amorphous HfOF₂, SiCl₄ hands one Cl to one Hf atom, and leaves with one of the surface's halogen atoms", "sort": "barrier of a ligand exchange", "process": "A model of a step in thermal atomic layer etching. Materials and reagents are varied systematically, so this pair needn't be a known or workable etch.", "equation": "F* + SiCl₄ → Cl* + SiFCl₃", "notation": "A star marks what is bound to the surface. Each gas is the one written molecule, though some would condense or form dimers, as those of Al and Ga do strongly.", "surface": "amorphous HfOF₂. The reacting atom is one of the top Hf atoms, chosen for its bonds to F. It starts with 6 F as neighbours, of which 1 F is terminal. Only paths that hand the ligand to that atom were searched. A deeper search found a form 0.24 eV lower in r²SCAN+rVV10, from which no path was sought.", "series": [{"series": "On fluorides and fluorinated surfaces, SiCl₄ hands one Cl to a metal atom, and leaves with one of the surface's halogen atoms", "what_changes": "the surface", "here": "amorphous HfOF₂"}, {"series": "On amorphous HfOF₂, a reagent hands one Cl to one Hf atom, and leaves with one of the surface's halogen atoms", "what_changes": "the reagent", "here": "SiCl₄"}, {"series": "On amorphous HfOF₂, MCl₄ hands one Cl to one Hf atom, and leaves with one of the surface's halogen atoms", "what_changes": "the central atom M", "here": "Si"}, {"series": "On amorphous HfOF₂, a compound of Si hands one Cl to one Hf atom, and leaves with one of the surface's halogen atoms", "what_changes": "the ligands that stay", "here": "SiCl₄"}, {"series": "On amorphous HfOF₂, SiL₄ hands one L to one Hf atom, and leaves with one of the surface's halogen atoms", "what_changes": "the ligand L", "here": "Cl"}], "method": {"slab": "The slab is the lowest of 16 melts that were quenched within about 25 ps by the learned potential PET-MAD with D3(BJ). Both its sides were relaxed in r²SCAN+rVV10 before its lowest atoms were held. For this record DFT relaxed all but the 36 held atoms of the slab's 104 (Hf₂₆O₂₆F₅₂), in a periodic cell of 11.80 by 11.80 Å at 90° (1.39 nm²) that is 27.5 Å high.", "dft": "Plane-wave PAW DFT, with a cutoff of 570 eV (around which the plane waves fade out), the Γ point alone, Gaussian smearing of 0.02 eV and a dipole correction. Each gas is one molecule in a box, at the same cutoff. Structures were converged on r²SCAN+rVV10's own forces, to 0.03 eV/Å unless a doubt says otherwise, by our optimiser, in which a learned potential only chooses the next point. Each energy is then a single point with a search for lower electronic states, magnetic ones included. The values in HSE06-D3(BJ), rev-vdW-DF2, RPBE and ωB97M-V are such single points on r²SCAN+rVV10's structures, and not those methods' own minima or saddles. RPBE has no dispersion term, so can put a state that dispersion binds, as it does a large adsorbed molecule, far too high. The values on a finer k-mesh are single points on the same structures.", "search": "Paths were searched with the potential PET-MAD (PET-MAD-S 1.6, learned from r²SCAN without spin), with D3(BJ) added. From 60 choices of reacting atoms it relaxed 224 poses with the bonds half made, tried to climb from 37 of them to saddles, and drove the bonds from 20 other starts, and found 46 paths, repeats included. The choices were of these sorts: Si goes to a terminal F of the same Hf atom; Si goes to a bridging F of the same Hf atom; Si goes to a terminal F that isn't bonded to that Hf atom; Si goes to a bridging F that isn't bonded to that Hf atom. 3 of the lowest paths were then tried in DFT. The record gives one that runs downhill from the gas if there is one, and otherwise the lowest, preferring those without side reactions. Each saddle has a negative curvature in DFT, and was followed down on both sides. A lower path, or another reaction altogether, may exist. Any barrier between the gas and the path's start wasn't searched for in DFT. Where a path's products lie above its saddle, it was ranked mostly by their energy in the potential. The potential also searched for deeper bound states, from about 30 starts in which the ligand had already passed. In r²SCAN+rVV10, none had a rise to the products over 0.1 eV above the path's largest.", "zero_point_terms": "They are harmonic, from the vibrations of 13 atoms at and around the reacting bonds, with all the others held.", "warnings": "The optimiser's points go through the program's interface for dynamics, which can warn of a trajectory's energy whenever the search jumps to an unrelated structure. A real change of electronic state at a given structure shows against its single point, and is then listed as a doubt."}, "known_errors": ["This sort missed our check against the temperatures at which chlorosilanes begin to exchange Cl for F on fluoride powders, which tests only an order. Over 14 cases, the path's highest point over the free reagent in r²SCAN+rVV10 put 16 of 22 like pairs (73%) in the measured order, where the mark was 75% and chance gives 50%. No other reagent or sort of surface was tested. Si(CH₃)₄, which doesn't react, lay above SiCl₄ on 5 of the 5 fluorides that have both values, where the mark was 5 of 6. No single step's measured barrier was found.", "A search with twice the effort and another seed led DFT to a highest saddle or a product over 0.1 eV lower in 8 of 28 repeated cases (by up to 1.19 eV), and to another sort of outcome in 3. On bare oxides alone, it found a lower one in 4 of 7. A finer k-mesh changed 14 cases' energies by 0.003 eV on average (0.4% of their mean size), and by at most 0.01.", "Molecules and crystals passed our check of the changes between like cases, against measured or tabulated enthalpies, which include the vibrations that these energies lack. r²SCAN+rVV10's mean errors, with their shares of the enthalpies' mean size, were 0.17 eV (5%) for 19 sublimations of halides, 0.10 eV (9%) for 13 gaseous dimers and adducts, 0.31 eV (33%) for 9 gas reactions that each exchange two to four F for Cl (half of it from InF₃ alone) and 0.33 eV (35%) for 4 reactions that form gaseous acetylacetonates. In the first two groups its values mostly lie above the enthalpies. On r²SCAN+rVV10's structures the four shares were 4, 8, 50 and 52% in HSE06-D3(BJ); 11, 10, 39 and 46% in rev-vdW-DF2; 43, 42, 41 and 53% in RPBE; 4, 5, 35 and 24% in ωB97M-V.", "Energies are electronic ones, extrapolated to no smearing, with no zero-point, thermal or entropy terms and no spin–orbit coupling. They hold for this slab and coverage, and the slab's size wasn't varied for this case."], "doubts": ["An amorphous surface has many unlike sites, and this is one site of one small model.", "Some of these results are doubtful; see the notes after them."], "reacting_bonds": {"site_and_mechanism": "Si goes to a bridging F of the same Hf atom", "bonds_to_form": ["Cl108–Hf59", "Si105–F25"], "bonds_to_break": ["Si105–Cl108"], "bonds_free_to_break_or_stay": ["F25–Hf56", "F25–Hf59"]}, "outcome": "One saddle was found on the path.", "values": [{"quantity": "barrier", "definition": "The energy of the saddle less that of the path's start.", "eV": {"r²SCAN+rVV10": 1.09, "HSE06-D3(BJ)": 0.98, "rev-vdW-DF2": 0.93, "RPBE": 0.75, "ωB97M-V": 1.07, "r²SCAN+rVV10 on a finer k-mesh": 1.09}, "agreement": "The slab's 4 methods with dispersion span 0.16 eV, or 15% of r²SCAN+rVV10's value.", "zero_point_term_to_add_eV": {"r²SCAN+rVV10": -0.01}}, {"quantity": "saddle's energy from the gas", "definition": "The energy of the saddle less that of the reactants apart. It's negative where the saddle lies below the gas's level.", "eV": {"r²SCAN+rVV10": 0.38, "HSE06-D3(BJ)": 0.3, "rev-vdW-DF2": 0.51, "RPBE": 1.45, "ωB97M-V": 0.36, "r²SCAN+rVV10 on a finer k-mesh": 0.38}, "agreement": "The slab's 4 methods with dispersion agree on the sign, and span 0.21 eV, or 55% of r²SCAN+rVV10's value. RPBE, without dispersion, has the same sign as r²SCAN+rVV10.", "zero_point_term_to_add_eV": {"r²SCAN+rVV10": 0.02}}, {"quantity": "reverse barrier", "definition": "The energy of the saddle less that of the path's end.", "eV": {"r²SCAN+rVV10": 0.92, "HSE06-D3(BJ)": 0.99, "rev-vdW-DF2": 0.94, "RPBE": 1.32, "ωB97M-V": 0.93, "r²SCAN+rVV10 on a finer k-mesh": 0.93}, "agreement": "The slab's 4 methods with dispersion span 0.07 eV, or 8% of r²SCAN+rVV10's value.", "zero_point_term_to_add_eV": {"r²SCAN+rVV10": 0.0}}, {"quantity": "largest rise", "definition": "Each method's own largest rise from one state to a later one, between the reactants and the products, among the states that it calculated. In r²SCAN+rVV10 it's from the path's start to the saddle.", "eV": {"r²SCAN+rVV10": 1.09, "HSE06-D3(BJ)": 0.98, "rev-vdW-DF2": 0.93, "RPBE": 1.45, "ωB97M-V": 1.07, "r²SCAN+rVV10 on a finer k-mesh": 1.09}, "agreement": "The slab's 4 methods with dispersion span 0.16 eV, or 15% of r²SCAN+rVV10's value.", "zero_point_term_to_add_eV": {"r²SCAN+rVV10": -0.01}}, {"quantity": "adsorption energy", "definition": "The energy of the path's start less that of the reactants apart. It's negative where the gas binds, before it reacts. Only places near the reacting sites were searched.", "eV": {"r²SCAN+rVV10": -0.71, "HSE06-D3(BJ)": -0.68, "rev-vdW-DF2": -0.43, "RPBE": 0.7, "ωB97M-V": -0.71, "r²SCAN+rVV10 on a finer k-mesh": -0.71}, "agreement": "The slab's 4 methods with dispersion agree on the sign, and span 0.28 eV, or 39% of r²SCAN+rVV10's value. RPBE, without dispersion, has the opposite sign to r²SCAN+rVV10.", "zero_point_term_to_add_eV": {"r²SCAN+rVV10": 0.02}}, {"quantity": "reaction energy", "definition": "The energy of the products apart less that of the reactants apart. It's negative where the step releases energy. The surface after was relaxed from this path's end, and may not be in its lowest form.", "eV": {"r²SCAN+rVV10": -0.15, "HSE06-D3(BJ)": -0.2, "rev-vdW-DF2": -0.12, "RPBE": -0.04, "ωB97M-V": -0.16, "r²SCAN+rVV10 on a finer k-mesh": -0.15}, "agreement": "The slab's 4 methods with dispersion agree on the sign, and span 0.08 eV, or 53% of r²SCAN+rVV10's value. RPBE, without dispersion, has the same sign as r²SCAN+rVV10.", "zero_point_term_to_add_eV": {"r²SCAN+rVV10": 0.0}}, {"quantity": "reaction energy before anything leaves", "definition": "The energy of the path's end less that of the reactants apart.", "eV": {"r²SCAN+rVV10": -0.54, "HSE06-D3(BJ)": -0.69, "rev-vdW-DF2": -0.43, "RPBE": 0.13, "ωB97M-V": -0.57, "r²SCAN+rVV10 on a finer k-mesh": -0.54}, "agreement": "The slab's 4 methods with dispersion agree on the sign, and span 0.26 eV, or 48% of r²SCAN+rVV10's value. RPBE, without dispersion, has the opposite sign to r²SCAN+rVV10.", "zero_point_term_to_add_eV": {"r²SCAN+rVV10": 0.02}}, {"quantity": "desorption energy of what leaves", "definition": "The energy of the products apart less that of the path's end. It includes the surface's relaxation afterwards, and no barrier to it was searched for.", "eV": {"r²SCAN+rVV10": 0.4, "HSE06-D3(BJ)": 0.49, "rev-vdW-DF2": 0.31, "RPBE": -0.17, "ωB97M-V": 0.41, "r²SCAN+rVV10 on a finer k-mesh": 0.4}, "agreement": "The slab's 4 methods with dispersion agree on the sign, and span 0.18 eV, or 45% of r²SCAN+rVV10's value. RPBE, without dispersion, has the opposite sign to r²SCAN+rVV10.", "zero_point_term_to_add_eV": {"r²SCAN+rVV10": -0.01}}, {"quantity": "reaction energy once the surface has settled", "definition": "The same equation's energy, with the surface after in the lowest form that a separate search found for the ligand on that atom. It was relaxed by DFT, at a cutoff of 570 eV throughout, and no path to it was calculated. This record's doubts don't cover that form. It counts from the lower form of the starting surface, and not from the path's own. Any moves count from a rebuilt surface, 0.24 eV below the prepared one in r²SCAN+rVV10, in which the Hf atom has moved 2.1 Å and has 6 F and 1 O as neighbours. r²SCAN+rVV10 chose those forms, and in RPBE the path's own starting surface is lower, and in RPBE the path's own product is lower.", "eV": {"r²SCAN+rVV10": -0.3, "rev-vdW-DF2": -0.22, "RPBE": -0.16, "HSE06-D3(BJ)": -0.29, "ωB97M-V": -0.29}, "agreement": "The slab's 4 methods with dispersion agree on the sign, and span 0.08 eV, or 27% of r²SCAN+rVV10's value. RPBE, without dispersion, has the same sign as r²SCAN+rVV10."}], "rate_constants": {"about": "log₁₀ of rates in s⁻¹ over one saddle at one site, by harmonic transition-state theory. Each takes its method's energies, and r²SCAN+rVV10's quantum vibrations of the atoms that the zero-point terms cover, with those under 50 cm⁻¹ raised to that. The spread is that of the methods with dispersion. It isn't the whole error, since tunnelling, other paths, anharmonic motion and the other atoms' entropy are left out. None is given where a barrier is too low for the theory, or from a molecule that the method binds by under 3kT. They haven't been checked against measurements, and aren't rates of growth or etching.", "tables": [{"of": "From the gas over the saddle. It's for a free site and an ideal gas at 1 Torr, and holds while adsorbed molecules mostly desorb again. None is given where they would mostly fill the site.", "rates": [{"celsius": 150, "log10_per_second": {"r²SCAN+rVV10": -4.6, "HSE06-D3(BJ)": -3.6, "rev-vdW-DF2": -6.1, "RPBE": -17.3, "ωB97M-V": -4.4}, "spread_in_decades": 2.5}, {"celsius": 250, "log10_per_second": {"r²SCAN+rVV10": -3.6, "HSE06-D3(BJ)": -2.8, "rev-vdW-DF2": -4.8, "RPBE": -13.8, "ωB97M-V": -3.4}, "spread_in_decades": 2.0}, {"celsius": 350, "log10_per_second": {"r²SCAN+rVV10": -2.8, "HSE06-D3(BJ)": -2.2, "rev-vdW-DF2": -3.8, "RPBE": -11.5, "ωB97M-V": -2.7}, "spread_in_decades": 1.6}]}, {"of": "From the path's start over the saddle. The molecule can desorb instead, so this doesn't rank gases by how readily they react.", "rates": [{"celsius": 150, "log10_per_second": {"r²SCAN+rVV10": -0.9, "HSE06-D3(BJ)": 0.4, "rev-vdW-DF2": 0.9, "RPBE": null, "ωB97M-V": -0.7}, "spread_in_decades": 1.8}, {"celsius": 250, "log10_per_second": {"r²SCAN+rVV10": 1.6, "HSE06-D3(BJ)": 2.6, "rev-vdW-DF2": 3.1, "RPBE": null, "ωB97M-V": 1.7}, "spread_in_decades": 1.5}, {"celsius": 350, "log10_per_second": {"r²SCAN+rVV10": 3.2, "HSE06-D3(BJ)": 4.1, "rev-vdW-DF2": 4.5, "RPBE": null, "ωB97M-V": 3.4}, "spread_in_decades": 1.3}]}, {"of": "Backwards from the path's end over the saddle. The molecule can desorb instead, so this doesn't rank gases by how readily they react.", "rates": [{"celsius": 150, "log10_per_second": {"r²SCAN+rVV10": 0.3, "HSE06-D3(BJ)": -0.5, "rev-vdW-DF2": 0.2, "RPBE": null, "ωB97M-V": 0.2}, "spread_in_decades": 0.8}, {"celsius": 250, "log10_per_second": {"r²SCAN+rVV10": 2.4, "HSE06-D3(BJ)": 1.8, "rev-vdW-DF2": 2.3, "RPBE": null, "ωB97M-V": 2.3}, "spread_in_decades": 0.6}, {"celsius": 350, "log10_per_second": {"r²SCAN+rVV10": 3.8, "HSE06-D3(BJ)": 3.3, "rev-vdW-DF2": 3.7, "RPBE": null, "ωB97M-V": 3.7}, "spread_in_decades": 0.5}]}]}, "states": {"about": "All of these are r²SCAN+rVV10's, unless a key names another method. An atom's number is its place in the cell, and a bonded neighbour is any atom within about 1.3 times the sum of the covalent radii, which at a saddle can be a mere contact. Energies count from the surface before the step, with any arriving gas far away. An imaginary wavenumber is from DFT's curvature along a direction that the optimiser's model gave, so its size is a lower limit. A slab's gap and edges are those of the whole thin slab at its k-points, surface states and underside included, so they aren't the material's own. Where a molecule has no bound empty level, its LUMO is a state of its box. The dipole is the whole cell's, and is positive where its positive end is on top.", "in_order": [{"state": "the surface before the step", "is": "a minimum", "lengths_Å": {"F25–Hf56": 2.22, "F25–Hf59": 2.02}, "bonded_neighbours_Å": {"F25": "Hf59 2.02, Hf56 2.22", "Hf56": "O96 2.05, O89 2.05, O86 2.06, O91 2.30, F12 2.10, F46 2.11, F25 2.22", "Hf59": "F48 1.87, F14 2.01, F25 2.02, F28 2.05, F40 2.07, F46 2.12"}, "bader_charges_e": {"F25": -0.74, "Hf56": 2.79, "Hf59": 2.9}, "gap_eV": {"r²SCAN+rVV10": 5.26, "HSE06-D3(BJ)": 6.54}, "band_edges_from_the_vacuum_eV": {"r²SCAN+rVV10": {"highest_filled": -8.98, "lowest_empty": -3.72}, "HSE06-D3(BJ)": {"highest_filled": -9.8, "lowest_empty": -3.26}}, "dipole_e_Å": -0.28}, {"state": "the arriving gas", "is": "a molecule of SiCl₄", "lengths_Å": {"Si105–Cl108": 2.02}, "bonded_neighbours_Å": {"Si105": "Cl109 2.02, Cl106 2.02, Cl107 2.02, Cl108 2.02", "Cl108": "Si105 2.02"}, "bader_charges_e": {"Si105": 3.03, "Cl108": -0.76}, "homo_lumo_gap_eV": {"r²SCAN+rVV10": 7.08, "HSE06-D3(BJ)": 7.89}}, {"state": "the path's start", "is": "a minimum", "energy_eV": -0.71, "lengths_Å": {"Cl108–Hf59": 3.68, "Si105–F25": 3.65, "Si105–Cl108": 2.02, "F25–Hf56": 2.22, "F25–Hf59": 2.04}, "bonded_neighbours_Å": {"F25": "Hf59 2.04, Hf56 2.22", "Hf56": "O96 2.05, O86 2.05, O89 2.07, O91 2.32, F12 2.10, F46 2.11, F25 2.22", "Hf59": "F48 1.88, F14 2.00, F40 2.03, F25 2.04, F28 2.08, F46 2.11", "Si105": "Cl107 2.00, Cl106 2.00, Cl108 2.02, Cl109 2.08", "Cl108": "Si105 2.02"}, "bader_charges_e": {"F25": -0.76, "Hf56": 2.8, "Hf59": 2.91, "Si105": 3.02, "Cl108": -0.74, "sum over the atoms from the gas": 0.09}, "gap_eV": {"r²SCAN+rVV10": 5.23, "HSE06-D3(BJ)": 6.51}, "dipole_e_Å": 0.34, "other_bonds_since_the_reactants": "F13–Hf75 and Hf53–Cl109 formed"}, {"state": "the saddle", "is": "a saddle", "energy_eV": 0.38, "lengths_Å": {"Cl108–Hf59": 2.59, "Si105–F25": 1.75, "Si105–Cl108": 2.29, "F25–Hf56": 3.85, "F25–Hf59": 2.21}, "angles_deg": {"Si105–Cl108–Hf59": 92, "F25–Hf59–Cl108": 64, "Cl108–Si105–F25": 77, "Hf56–F25–Si105": 108, "Hf59–F25–Si105": 126}, "imaginary_wavenumber_per_cm": 59, "bonded_neighbours_Å": {"F25": "Si105 1.75, Hf59 2.21", "Hf56": "O96 2.02, O86 2.02, O89 2.04, O91 2.21, F46 2.05, F12 2.09", "Hf59": "F48 1.87, F14 2.02, F46 2.10, F40 2.10, F28 2.12, F25 2.21, Cl108 2.59", "Si105": "F25 1.75, Cl106 2.05, Cl107 2.06, Cl109 2.10, Cl108 2.29", "Cl108": "Si105 2.29, Hf59 2.59"}, "bader_charges_e": {"F25": -0.85, "Hf56": 2.77, "Hf59": 2.87, "Si105": 3.04, "Cl108": -0.67}, "gap_eV": {"r²SCAN+rVV10": 4.68, "HSE06-D3(BJ)": 5.84}, "dipole_e_Å": -0.27, "other_bonds_since_the_reactants": "Hf53–Cl109 formed"}, {"state": "the path's end", "is": "a minimum", "energy_eV": -0.54, "lengths_Å": {"Cl108–Hf59": 2.45, "Si105–F25": 1.58, "Si105–Cl108": 4.34, "F25–Hf56": 4.62, "F25–Hf59": 5.18}, "bonded_neighbours_Å": {"F25": "Si105 1.58", "Hf56": "O86 2.05, O96 2.05, O89 2.05, O91 2.29, F46 2.09, F12 2.11, Cl108 2.80", "Hf59": "F48 1.87, F14 2.02, F28 2.05, F40 2.07, F46 2.13, Cl108 2.45", "Si105": "F25 1.58, Cl109 2.02, Cl106 2.02, Cl107 2.02", "Cl108": "Hf59 2.45, Hf56 2.80"}, "bader_charges_e": {"F25": -0.86, "Hf56": 2.76, "Hf59": 2.84, "Si105": 3.14, "Cl108": -0.65}, "gap_eV": {"r²SCAN+rVV10": 4.76, "HSE06-D3(BJ)": 5.88}, "dipole_e_Å": -0.29, "other_bonds_since_the_reactants": "Hf56–Cl108 formed"}, {"state": "the surface after the step", "is": "a minimum", "lengths_Å": {"Cl108–Hf59": 2.45}, "bonded_neighbours_Å": {"Hf56": "O86 2.04, O96 2.05, O89 2.05, O91 2.29, F46 2.09, F12 2.11, Cl108 2.79", "Hf59": "F48 1.87, F14 2.02, F28 2.05, F40 2.07, F46 2.13, Cl108 2.45", "Cl108": "Hf59 2.45, Hf56 2.79"}, "bader_charges_e": {"Hf56": 2.76, "Hf59": 2.84, "Cl108": -0.65}, "gap_eV": {"r²SCAN+rVV10": 5.25, "HSE06-D3(BJ)": 6.51}, "band_edges_from_the_vacuum_eV": {"r²SCAN+rVV10": {"highest_filled": -8.99, "lowest_empty": -3.74}, "HSE06-D3(BJ)": {"highest_filled": -9.81, "lowest_empty": -3.3}}, "dipole_e_Å": -0.29, "other_bonds_since_the_reactants": "Hf56–Cl108 formed"}, {"state": "the leaving gas", "is": "a molecule of SiCl₃F", "lengths_Å": {"Si105–F25": 1.57}, "bonded_neighbours_Å": {"F25": "Si105 1.57", "Si105": "F25 1.57, Cl109 2.01, Cl106 2.01, Cl107 2.01"}, "bader_charges_e": {"F25": -0.86, "Si105": 3.14}, "homo_lumo_gap_eV": {"r²SCAN+rVV10": 7.46, "HSE06-D3(BJ)": 8.18}}]}, "structures": {"about": "Positions in Å of the reacting groups and the atoms that hold them, with the vacuum along +z. The minima and saddles are r²SCAN+rVV10's. The slab is periodic in its plane, so two bonded atoms may be printed a cell apart.", "the path's start": "F12 8.56 7.27 14.70; F14 9.99 12.58 15.30; F25 7.44 9.55 15.68; F28 7.19 12.66 15.09; F40 10.17 10.06 16.15; F46 8.83 10.31 13.88; F48 8.28 11.58 17.58; Hf53 3.68 9.16 14.60; Hf56 7.48 8.71 13.62; Hf59 8.57 11.24 15.75; O86 6.73 6.86 13.16; O89 5.57 9.47 13.88; O91 9.20 8.13 12.18; O96 7.02 9.56 11.81; Si105 4.86 9.93 18.23; Cl106 6.44 9.67 19.43; Cl107 3.15 10.08 19.25; Cl108 5.11 11.52 17.01; Cl109 4.76 8.24 17.02", "the saddle": "F12 8.47 7.28 14.69; F14 9.93 12.56 15.25; F25 7.86 9.64 17.16; F28 7.32 12.98 15.13; F40 10.11 10.21 16.19; F46 8.20 10.20 14.52; F48 8.85 12.24 17.82; Hf53 3.72 9.24 14.62; Hf56 7.43 8.63 13.47; Hf59 8.46 11.50 16.14; O86 6.67 6.78 13.12; O89 5.60 9.48 13.82; O91 9.17 8.18 12.19; O96 7.01 9.56 11.73; Si105 6.33 9.36 17.98; Cl106 7.36 8.20 19.32; Cl107 4.75 9.86 19.20; Cl108 5.98 11.35 16.88; Cl109 5.52 8.03 16.56", "the path's end": "F12 8.56 7.23 14.63; F14 9.99 12.53 15.28; F25 8.68 6.40 17.40; F28 7.13 12.72 15.13; F40 10.09 10.11 16.20; F46 8.66 10.32 14.04; F48 8.38 11.96 17.65; Hf53 3.71 9.24 14.58; Hf56 7.46 8.68 13.57; Hf59 8.46 11.36 15.88; O86 6.71 6.83 13.12; O89 5.59 9.49 13.79; O91 9.20 8.14 12.18; O96 7.02 9.55 11.77; Si105 7.73 5.61 18.38; Cl106 7.98 3.63 18.09; Cl107 8.30 6.09 20.25; Cl108 7.10 9.35 16.26; Cl109 5.83 6.18 18.07"}, "notes_on_the_results": {"doubts": ["At the path's start F13 has already moved 1.3 Å, and bonded to a new metal atom. That move's saddle wasn't sought, and may be the higher one."]}, "run_times": ["search for a molecule's low forms with the learned potential OrbMol-v2, 2 runs (5 atoms): 13 to 18 s each on 8 vCPUs (AMD EPYC).", "search for the step's paths with the learned potential PET-MAD and D3(BJ) (109 atoms): 4,046 s on 16 vCPUs (Intel Xeon).", "r²SCAN+rVV10 relaxation, with the learned potential PET-MAD choosing the steps, 13 runs (104 to 109 atoms): 48 to 178 s each on 16 vCPUs (AMD EPYC, AMD EPYC 9755, Intel Xeon, Intel Xeon 6975P-C).", "r²SCAN+rVV10 single point, with a search for lower electronic states, 19 runs (104 to 109 atoms): 94 to 854 s each on 16 vCPUs (AMD EPYC, AMD EPYC 9755, Intel Xeon).", "r²SCAN+rVV10 relaxation of a molecule in the DFT code, with the learned potential PET-MAD choosing the steps, 3 runs (5 atoms): 16 to 24 s each on 8 vCPUs (AMD EPYC).", "r²SCAN+rVV10 single point of a molecule in the DFT code, with a search for lower electronic states, 9 runs (5 atoms): 22 to 37 s each on 8 vCPUs (AMD EPYC).", "r²SCAN+rVV10 search for saddles and their ends in the DFT code, with the learned potential PET-MAD choosing the steps (109 atoms): 1,755 s on 16 vCPUs (Intel Xeon).", "rev-vdW-DF2 single point of a molecule in the DFT code, with a search for lower electronic states, 4 runs (5 atoms): 15 to 76 s each on 8 vCPUs (AMD EPYC, Intel Xeon).", "RPBE single point of a molecule in the DFT code, with a search for lower electronic states, 4 runs (5 atoms): 8 to 57 s each on 8 vCPUs (AMD EPYC, Intel Xeon).", "HSE06-D3(BJ) single point of a molecule in the DFT code, with a search for lower electronic states, 4 runs (5 atoms): 16 to 37 s each on 8 vCPUs (AMD EPYC).", "ωB97M-V single point of a molecule in the DFT code, with a search for lower electronic states, 4 runs (5 atoms): 55 to 199 s each on 8 vCPUs (AMD EPYC, Intel Xeon).", "rev-vdW-DF2 single point, with a search for lower electronic states, 3 runs (104 atoms): 120 to 167 s each on 16 vCPUs (AMD EPYC 9755, Intel Xeon).", "RPBE single point, with a search for lower electronic states, 3 runs (104 atoms): 43 to 126 s each on 16 vCPUs (AMD EPYC, AMD EPYC 9755).", "HSE06-D3(BJ) single point, with a search for lower electronic states (104 atoms): 17 s on one H200.", "ωB97M-V single point, with a search for lower electronic states (104 atoms): 42 s on one H200.", "rev-vdW-DF2 single points on 4 structures in the DFT code, with a search for lower electronic states (109 atoms): 606 s on 16 vCPUs (Intel Xeon).", "RPBE single points on 4 structures in the DFT code, with a search for lower electronic states (109 atoms): 533 s on 16 vCPUs (Intel Xeon).", "HSE06-D3(BJ) single points on 4 structures in the DFT code, with a search for lower electronic states (109 atoms): 91 s on one H100.", "ωB97M-V single points on 4 structures in the DFT code, with a search for lower electronic states (109 atoms): 200 s on one H100.", "r²SCAN+rVV10 single points on 4 structures in the DFT code, with a search for lower electronic states (109 atoms): 2,876 s on 16 vCPUs (Intel Xeon).", "r²SCAN+rVV10 force constants by finite differences in the DFT code, 5 runs (104 to 109 atoms): 426 to 6,287 s each on 16 vCPUs (AMD EPYC, Intel Xeon).", "r²SCAN+rVV10 force constants by finite differences in the DFT code, 2 runs (5 atoms): 74 to 144 s each on 8 vCPUs (AMD EPYC).", "search for bound states with the learned potential PET-MAD and D3(BJ) (109 atoms): 220 s on 16 vCPUs (Intel Xeon).", "search for low forms with the learned potential PET-MAD and D3(BJ), 3 runs (99 to 104 atoms): 756 to 4,129 s each on 16 vCPUs (AMD EPYC).", "search for low forms with the learned potential PET-MAD and D3(BJ) (104 atoms): 1,740 s on 32 vCPUs (AMD EPYC).", "HSE06-D3(BJ) single point, with a search for lower electronic states, 2 runs (104 atoms): 24 s each on one H100.", "ωB97M-V single point, with a search for lower electronic states, 2 runs (104 atoms): 55 to 65 s each on one H100.", "r²SCAN+rVV10 relaxation of a molecule in the DFT code, with the learned potential OrbMol-v2 choosing the steps, 2 runs (5 atoms): 16 to 17 s each on 16 vCPUs (AMD EPYC)."]}